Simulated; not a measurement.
{"formula": "C11H10Cl2N2", "space_group": "Cc", "property": "band gap", "method": {"name": "HSE06, without phonons or spin–orbit coupling, but for the values that name the coupling", "program": "dft", "known_error": ""}, "notes": ["Coordinates of k are in the reciprocal axes of the conventional cell."], "structure": {"cell": {"a": 4.568, "b": 17.454, "c": 13.205, "beta": 100.6}, "sites": [["C", "4a", 0, 0.0024, 0], ["C", "4a", 0.0147, 0.0206, 0.8959], ["C", "4a", 0.0791, 0.3638, 0.1388], ["C", "4a", 0.1492, 0.4037, 0.9323], ["C", "4a", 0.1814, 0.0434, 0.0798], ["C", "4a", 0.1913, 0.2831, 0.1275], ["C", "4a", 0.1792, 0.4277, 0.834], ["C", "4a", 0.2058, 0.0797, 0.8756], ["C", "4a", 0.3034, 0.4418, 0.0187], ["C", "4a", 0.3682, 0.1005, 0.0585], ["C", "4a", 0.3749, 0.1186, 0.9556], ["H", "4a", 0.0209, 0.2414, 0.1363], ["H", "4a", -0.0031, 0.3573, 0.9386], ["H", "4a", 0.0486, 0.3723, 0.2179], ["H", "4a", 0.0487, 0.3982, 0.7687], ["H", "4a", 0.1772, 0.0298, 0.1597], ["H", "4a", 0.2101, 0.0941, 0.7963], ["H", "4a", 0.2642, 0.274, 0.0544], ["H", "4a", 0.3342, 0.4627, 0.1741], ["H", "4a", 0.3586, 0.1314, 0.5892], ["H", "4a", 0.5103, 0.1317, 0.1192], ["N", "4a", 0.2779, 0.4233, 0.1163], ["N", "4a", 0.3517, 0.4841, 0.8129], ["Cl", "4a", 0.103, 0.3068, 0.4297], ["Cl", "4a", 0.51, 0.2618, 0.2263]], "relaxed_in": "r²SCAN+rVV10", "starting_structure": "a measured one from the Crystallography Open Database"}, "values": {"band_gap_eV": 3.75, "gap_type": "direct", "valence_top_at": "Γ", "conduction_bottom_at": "Γ", "least_direct_gap_eV": 3.75, "band_gap_with_spin_orbit_eV": 3.75}, "ground_state": {"method": "r²SCAN+rVV10", "program": "dft", "energy_above_hull_meV_per_atom": 280, "band_gap_eV": 3.05, "magnetic_order": "none"}, "notes_on_the_results": {"notes": ["The conduction bands are as low at a point near k = (0.44, 0.94, 0.24), to within 0.01 eV.", "Spin–orbit coupling doesn't change the gap in r²SCAN on this structure, and so is taken not to change HSE06's."]}, "run_times": {"this_property": ["HSE06 single point with band energies (50 atoms, 20 k-points, bands at 5 k-points): 45 s on 16 vCPUs (AMD EPYC).", "r²SCAN single point, 2 runs (50 atoms): 8 s (20 k-points) and 20 s (108 k-points) on 16 vCPUs (AMD EPYC).", "r²SCAN single point with band energies, 2 runs (50 atoms, 20 k-points): 20 s (bands at 23 k-points) and 30 s (bands at 60 k-points) on 16 vCPUs (AMD EPYC).", "r²SCAN+SOC single point with band energies (50 atoms, 20 k-points, with a search for the band edges over many further k-points): 78 s on 16 vCPUs (AMD EPYC).", "Together these used 54 vCPU-minutes.", "Of these, the runs added for a study of the band edges with spin–orbit coupling (methods run: r²SCAN, r²SCAN+SOC) used 42 vCPU-minutes.", "A calculation may also rest on runs that weren't added for it."]}}